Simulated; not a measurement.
{"formula": "Mg2SiO4", "space_group": "Fddd", "property": "phonon spectrum", "method": {"name": "harmonic phonons by finite displacements in r²SCAN", "program": "The DFT code for the forces and phonopy 4.13 for the interpolation, with our own scripts for the force constants and sums", "known_error": "In our tests of r²SCAN on insulators without moments, the highest optical frequency at Γ, without any longitudinal shift, was typically 1.3% from the measured one (91 crystals) and the entropy at 298 K 1.2% (62), with nine in ten within about 6 and 4%, but one soft polar mode was 30% too low."}, "notes": ["The force constants are from frozen waves at 5 distinct wavevectors, on a superlattice that is at least 10 Å across.", "The LO–TO splitting is from Born charges and ε∞ found by perturbation theory with r²SCAN.", "The optical frequencies at Γ are without the shift of the longitudinal modes.", "The sums over the modes are given whether or not the crystal survives to each temperature, and leave out anharmonicity and thermal expansion.", "An instability between the calculated wavevectors could be missed, as could a weak one to a uniform strain.", "The Debye temperature is that of a Debye spectrum with the same mean frequency, and can lie far from the usual one, which rests on the sound waves.", "The dispersion's lines are in the reciprocal axes of the conventional cell, and run from Γ up to the wave that doubles the primitive cell. A point with * is interpolated, which is least sure for the lowest branches, and can make a real mode imaginary. At ζ = 0 the longitudinal modes have their shift for that direction.", "Wavevectors q are in the reciprocal axes of the conventional cell. After ≡ comes the shortest equivalent one.", "The remaining notes are on the crystal's structure and ground state.", "The gap in r²SCAN is typically 20 to 30% too narrow, by our tests."], "structure": {"origin_choice": 2, "cell": {"a": 5.826, "b": 9.288, "c": 10.772}, "sites": [["Mg", "16f", 0.125, 0.4319, 0.125], ["Si", "8a", 0.125, 0.125, 0.125], ["O", "32h", 0.0335, 0.2622, 0.4532]], "relaxed_in": "r²SCAN", "starting_structure": "a calculated one from the Alexandria database"}, "values": {"has_imaginary_modes": false, "highest_frequency_cm-1": 1049, "optical_frequencies_at_gamma_cm-1": [69, 102, 126, 173, 184, 197, 212, 233, 241, 253, 267, 267, 272, 287, 288, 295, 324, 338, 390, 407, 459, 473, 476, 499, 518, 524, 540, 555, 567, 577, 642, 862, 884, 897, 907, 910, 949, 961, 988], "highest_longitudinal_frequency_at_gamma_cm-1": 1049, "frequencies_at_zone_boundary_cm-1": {"q = (0, 0, 1)": [82, 82, 102, 102, 164, 164, 178, 178, 217, 217, 247, 247, 267, 267, 301, 301, 333, 333, 338, 338, 360, 360, 392, 392, 425, 425, 486, 486, 508, 508, 603, 603, 640, 640, 881, 881, 911, 911, 965, 965, 983, 983], "q = (0, 1, 0)": [91, 91, 125, 125, 160, 160, 185, 185, 224, 224, 232, 232, 271, 271, 276, 276, 304, 304, 347, 347, 379, 379, 440, 440, 482, 482, 488, 488, 501, 501, 565, 565, 648, 648, 864, 864, 887, 887, 948, 948, 1031, 1031], "q = (1, 0, 0) ≡ (0, 1, 1)": [91, 91, 186, 186, 198, 198, 198, 198, 234, 234, 246, 246, 270, 270, 308, 308, 328, 328, 336, 336, 386, 386, 400, 400, 445, 445, 491, 491, 509, 509, 528, 528, 661, 661, 873, 873, 888, 888, 959, 959, 1014, 1014], "q = (1/2, 1/2, 1/2)": [111, 134, 146, 150, 151, 171, 181, 183, 198, 212, 215, 252, 252, 263, 270, 295, 328, 328, 342, 357, 366, 371, 386, 417, 460, 470, 487, 488, 532, 537, 551, 566, 627, 662, 867, 871, 894, 909, 927, 959, 974, 1039]}, "dispersion_cm-1": {"(ζ, 0, 0)": {"ζ = 0": [0, 0, 0, 102, 126, 160, 184, 197, 212, 233, 241, 253, 267, 267, 272, 287, 287, 288, 295, 324, 338, 407, 459, 473, 476, 483, 499, 518, 525, 540, 555, 567, 577, 642, 862, 884, 897, 910, 949, 961, 988, 1010], "ζ = 1/2*": [96, 108, 140, 154, 165, 168, 178, 191, 205, 234, 244, 246, 263, 266, 282, 304, 309, 315, 321, 328, 337, 420, 436, 446, 453, 453, 490, 496, 514, 524, 540, 557, 622, 656, 872, 875, 894, 901, 928, 967, 1002, 1010], "ζ = 1": [91, 91, 186, 186, 198, 198, 198, 198, 234, 234, 246, 246, 270, 270, 308, 308, 328, 328, 336, 336, 386, 386, 400, 400, 445, 445, 491, 491, 509, 509, 528, 528, 661, 661, 873, 873, 888, 888, 959, 959, 1014, 1014]}, "(0, ζ, 0)": {"ζ = 0": [0, 0, 0, 69, 102, 126, 173, 184, 197, 212, 233, 241, 253, 267, 270, 272, 287, 288, 324, 338, 390, 407, 429, 459, 473, 476, 499, 518, 524, 540, 555, 567, 639, 642, 862, 884, 897, 907, 910, 961, 988, 1049], "ζ = 1/2*": [51, 59, 99, 114, 149, 156, 179, 203, 206, 211, 228, 242, 258, 259, 262, 268, 288, 308, 312, 340, 404, 409, 414, 448, 478, 484, 492, 507, 508, 537, 552, 560, 643, 647, 861, 876, 885, 903, 928, 956, 1005, 1046], "ζ = 1": [91, 91, 125, 125, 160, 160, 185, 185, 224, 224, 232, 232, 271, 271, 276, 276, 304, 304, 347, 347, 379, 379, 440, 440, 482, 482, 488, 488, 501, 501, 565, 565, 648, 648, 864, 864, 887, 887, 948, 948, 1031, 1031]}, "(0, 0, ζ)": {"ζ = 0": [0, 0, 0, 69, 102, 126, 173, 184, 197, 212, 233, 253, 260, 267, 267, 272, 288, 294, 295, 324, 338, 390, 407, 459, 473, 476, 499, 524, 540, 555, 567, 577, 624, 642, 862, 884, 907, 910, 949, 961, 988, 1004], "ζ = 1/2*": [44, 50, 98, 116, 132, 149, 151, 201, 202, 221, 241, 245, 246, 263, 282, 292, 295, 297, 314, 327, 356, 396, 410, 419, 457, 458, 484, 493, 521, 533, 591, 607, 614, 648, 870, 885, 909, 911, 953, 967, 981, 999], "ζ = 1": [82, 82, 102, 102, 164, 164, 178, 178, 217, 217, 247, 247, 267, 267, 301, 301, 333, 333, 338, 338, 360, 360, 392, 392, 425, 425, 486, 486, 508, 508, 603, 603, 640, 640, 881, 881, 911, 911, 965, 965, 983, 983]}}, "density_of_states": {"bin_width_cm-1": 100, "percent_of_modes": [2, 16, 20, 14, 14, 10, 5, 0, 7, 9, 3]}, "mean_frequency_cm-1": 449, "mean_frequency_by_element_cm-1": {"Mg": 289, "Si": 598, "O": 493}, "debye_temperature_of_the_mean_frequency_K": 862, "widest_gap_cm-1": 194, "branch_groups": [{"branches": 34, "range_cm-1": [0, 664], "kinetic_energy_percent": {"O": 55, "Mg": 35, "Si": 10}}, {"branches": 8, "range_cm-1": [858, 1049], "kinetic_energy_percent": {"O": 68, "Si": 31}}], "zero_point_energy_meV_per_atom": 83.6, "vibrational_free_energy_meV_per_atom": {"50 K": 84, "100 K": 83, "200 K": 76, "298 K": 63, "600 K": -9, "1000 K": -158}, "vibrational_entropy_J_per_K_mol_atoms": {"50 K": 0.6, "100 K": 3.1, "200 K": 9.6, "298 K": 15.6, "600 K": 29.5, "1000 K": 41.3}, "isochoric_heat_capacity_J_per_K_mol_atoms": {"50 K": 1.7, "100 K": 6.1, "200 K": 13.0, "298 K": 17.1, "600 K": 22.1, "1000 K": 23.8}, "isochoric_specific_heat_at_298_K_J_per_g_K": 0.849, "mean_on_site_force_constant_N_per_m": {"Mg": 150, "Si": 767, "O": 298}, "rms_displacement_along_one_axis_at_298_K_Å": {"Mg": 0.094, "Si": 0.062, "O": 0.083}, "rms_displacement_along_one_axis_at_0_K_Å": {"Mg": 0.056, "Si": 0.04, "O": 0.056}, "rms_displacement_by_axis_at_298_K_Å": {"Mg": {"a": 0.113, "b": 0.087, "c": 0.079}, "Si": {"a": 0.065, "b": 0.059, "c": 0.062}, "O": {"a": 0.089, "b": 0.076, "c": 0.084}}}, "measured": ["Measured on Mg2SiO4 (forsterite, Pnma): Debye temperature 768 K (calorimetric, low-temperature heat capacity).", "Measured on Mg2SiO4 (forsterite, Pnma): Debye temperature 768 K (calorimetric, low-temperature limit).", "Measured on Mg2SiO4 (forsterite, Pnma): heat capacity 118 J/(mol K) (298 K).", "Measured on Mg2SiO4 (olivine, Pnma): heat capacity 28.21 cal/(mol K) (298 K).", "Measured on Mg2SiO4 (Pnma): heat capacity 117.4 J/(mol K) (295 K, corrected for uncombined MgO).", "Measured on Mg2SiO4 (spinel, Fd-3m): highest zone-centre phonon 837 cm⁻¹ (powder, micro-Raman).", "Measured on Mg2SiO4 (Fd-3m): highest zone-centre phonon 834 cm⁻¹ (Raman).", "Measured on Mg2SiO4 (forsterite, Pnma): standard entropy 95.2 J/(mol K) (298 K, calorimetry).", "Measured on Mg2SiO4 (Pnma): standard entropy 95.13 J/(mol K) (298.15 K, evaluated table of thermochemical data)."], "ground_state": {"method": "r²SCAN", "program": "dft", "energy_above_hull_meV_per_atom": 96, "magnetic_order": "none"}, "notes_on_the_results": {"notes": ["The zone's boundary is listed only where a wave doubles the cell. The softest mode there has 84% of its kinetic energy on Mg and 16% on O. Mg moves furthest.", "The remaining notes are on the crystal's structure and ground state.", "The crystal lies 96 meV per atom above another structure of this formula, a measured one (COD 9014297) in space group Pnma."]}, "run_times": {"this_property": ["r²SCAN single point, 13 runs (14 atoms, 128 k-points): 7 to 32 s each on 4 vCPUs, summing to 4.2 min.", "r²SCAN single point, 39 runs (28 atoms): from 7 s to 30 s (both of those: 64 k-points) on 16 vCPUs, summing to 11 min.", "r²SCAN DFPT permittivity and Born charges with their ground state (14 atoms, 72 k-points, further k-points of its own for the field's response): 14 s on 16 vCPUs (Intel Xeon).", "phonopy, phonon spectrum and thermal properties from given force constants (14 atoms): 7 s on 4 vCPUs (AMD EPYC).", "phonopy, phonon density of states from given force constants (14 atoms): 4 s on 4 vCPUs (AMD EPYC).", "phonopy, phonon dispersion from given force constants (14 atoms): 2 s on 4 vCPUs (AMD EPYC).", "Together these used 3.2 vCPU-hours."]}}